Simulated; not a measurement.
{"formula": "RbICl4", "space_group": "I4/mcm", "property": "relaxed structure and formation energy", "method": {"name": "r²SCAN+rVV10", "program": "dft"}, "notes": ["A learned potential took the relaxation's first steps, and DFT finished it. No distortion of lower symmetry was looked for, except any that an order of spins or orbitals brings, so the crystal may be unstable against one.", "The values with spin–orbit coupling rest on a further run, with no atom moved. All the others leave it out.", "The hull is built from a list of measured and predicted phases of these elements, in the same method. Most of those were relaxed by a learned potential and then loosely by DFT, which in a few left the potential's cell as it was.", "The formation energy is relative to bcc Rb, solid I₂ and Cl₂ molecules.", "The gap of a halide in r²SCAN+rVV10 is typically 25 to 35% too narrow, by our tests."], "structure": {"cell": {"a": 7.632, "c": 13.671}, "sites": [["Rb", "4a", 0, 0, 0.25], ["I", "4d", 0, 0.5, 0], ["Cl", "16l", 0.1667, 0.6667, 0.129]], "relaxed_in": "r²SCAN+rVV10", "before_relaxation": {"source": "a calculated one from the Open Quantum Materials Database", "space_group": "I4/mcm", "cell": {"a": 7.84, "c": 13.907}, "sites": [["Rb", "4a", 0, 0, 0.25], ["I", "4d", 0, 0.5, 0], ["Cl", "16l", 0.163, 0.663, 0.1274]]}}, "values": {"formation_energy_eV_per_atom": -1.057, "energy_above_hull_meV_per_atom": 12, "cohesive_energy_eV_per_atom": 2.31, "band_gap_eV": 2.63, "gap_is_direct": false, "least_direct_gap_eV": 2.66, "density_g_per_cm3": 2.95, "volume_Å3_per_atom": 33.18, "magnetic_order": "none", "formation_energy_with_spin_orbit_eV_per_atom": -1.059, "band_gap_with_spin_orbit_eV": 2.53, "least_direct_gap_with_spin_orbit_eV": 2.57, "dimensions_of_bonding": 3, "is_polar": false, "nearest_neighbours_Å": {"I–Cl": 2.52, "Rb–Cl": 3.29}, "neighbours": {"Rb": "8 Cl at 3.29 Å [RbCl₈ square antiprism]", "I": "4 Cl at 2.52 Å [ICl₄ square]", "Cl": "1 I at 2.52 Å and 2 Rb at 3.29 Å"}, "lowest_mixture_of_other_formulas": [{"formula": "RbICl6", "space_group": "C2/c", "share_of_atoms": 0.667, "formation_energy_eV_per_atom": -0.857, "structure_is_by_analogy": true}, {"formula": "RbICl2", "space_group": "Pnma", "share_of_atoms": 0.333, "formation_energy_eV_per_atom": -1.333, "structure_is_from": "our own calculations"}], "energy_above_that_mixture_meV_per_atom": -41}, "notes_on_the_results": {"notes": ["The crystal lies 12 meV per atom above another structure of this formula, one from Alexandria in space group C2/c. That structure has a formation energy of −1.069 eV per atom and 30.4 Å³ per atom, and is listed with 12 atoms in its primitive cell. On its own mesh of k-points, that structure's gap is 2.6 eV in r²SCAN+rVV10.", "The relaxed crystal is itself among the listed phases, one from OQMD.", "No moments survive from a start with parallel spins.", "The band gap is indirect, from a point near k = (0.46, 0, 0) to the zone-boundary point k = (0, 0, 1). The least direct gap lies at the zone-boundary point k = (0.5, 0.5, 0). Here k is in the reciprocal axes of the conventional cell."], "on_the_method": {"known_error": "On compounds with a large volume per atom in our tests, it missed measured formation enthalpies by 0.06 eV per atom and volumes by 1.7% on average. Its competing phases and elements may have used any of our builds. Put on one zero, their energies agreed within 0.13 meV per atom in nine of ten, but about one magnetic run in fifty ended in another state."}}, "run_times": {"relaxation_and_ground_state": ["The learned potential PET-MAD, first guess at the structure, which DFT may not use (12 atoms): 13 s on 4 vCPUs (Intel Xeon).", "r²SCAN+rVV10 single point, 3 runs (12 atoms): from 12 s (16 k-points) to 18 s (5×5×5 k-mesh) on 4 vCPUs (Intel Xeon), summing to 47 s.", "r²SCAN+rVV10 relaxation (12 atoms, 3×3×3 k-mesh, 6 steps): 20 s on 4 vCPUs (Intel Xeon).", "r²SCAN+rVV10 single point with band energies, 2 runs (12 atoms, 3×3×3 k-mesh): 9 s (bands at 42 k-points) and 11 s (bands at 35 k-points) on 16 vCPUs (Intel Xeon).", "r²SCAN+rVV10+SOC single point with band energies (12 atoms, 16 k-points, bands at 9 k-points): 15 s on 16 vCPUs (Intel Xeon).", "Together these used 15 vCPU-minutes."]}}